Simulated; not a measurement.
{"formula": "Ag2ScInSe4", "space_group": "I-4", "property": "lattice thermal conductivity", "of": {"temperature_K": 600}, "method": {"name": "the phonons' Boltzmann equation with three-phonon, four-phonon and isotope scattering, and wave-like tunnelling between branches, on forces from r²SCAN+rVV10", "program": "The DFT code, phono3py 4.13 and FourPhonon 1.3, with our own scripts for the force constants", "known_error": "In our tests near 300 K, some in PBEsol, crystals that were too anharmonic for this method or had imaginary modes came out at 0.3 to 4 times the measured value."}, "notes": ["The crystal is taken as perfectly ordered, and any mixing of its elements on one kind of site, as in a solid solution, would usually lower the conductivity, and greatly if their masses differ widely.", "An element's sites are numbered in the order in which the structure lists them.", "Wavevectors q are in the reciprocal axes of the conventional cell.", "The remaining notes are on the crystal's structure and ground state.", "r²SCAN+rVV10 puts Cu's and Ag's filled d levels too high, so such a compound's gap is typically 0.6 to 1.1 eV too narrow, and can close."], "caution": "Some of these results are doubtful; see the notes after them.", "values": {"conductivity_W_per_m_K": null}, "structure": {"cell": {"a": 6.064, "c": 11.917}, "sites": [["Ag", "2a", 0, 0, 0], ["Ag", "2c", 0, 0.5, 0.25], ["Sc", "2b", 0, 0, 0.5], ["In", "2d", 0, 0.5, 0.75], ["Se", "8g", 0.241, 0.2488, 0.624]], "relaxed_in": "r²SCAN+rVV10", "starting_structure": "a calculated one from the Alexandria database"}, "ground_state": {"method": "r²SCAN+rVV10", "program": "dft", "energy_above_hull_meV_per_atom": 99, "magnetic_order": "none"}, "notes_on_the_results": {"notes": ["The conductivity isn't settled, since in displacements as large as thermal motion's at 600 K the cubic forces are 34.5% of the harmonic ones, and we trust force constants of the lattice at rest only up to 30%. The fitted force constants give no imaginary phonon.", "Its phonons' widths are on average 29.1% of their frequencies, counting none as over 100%, where we trust this perturbation theory only up to 8%. Without four-phonon scattering, whose calculated rates are unsure once they are so high, the mean width would be 11.1%. The solution itself came to 0.32 W/(m K), as a mean over directions. That and the figures below may be far off, and count as no values. In our tests, crystals that were too anharmonic mostly came out at 0.4 to 0.9 times their measured conductivities, but CuI at 4 times. The force constants were fitted to the forces in 178 randomly displaced supercells, with Born charges found by perturbation theory with r²SCAN.", "By direction, the solution came to 0.32 W/(m K) in the plane of a and b, and 0.32 along c.", "The heat capacity is 1.49 MJ/(m³ K). In displacements as large as classical thermal motion's, the cubic forces are 34% of the harmonic ones. The strongest bonds set that figure, which says little of a loosely held atom. Over all the modes, most of which carry little heat, the phonons' widths are on average 29.1% of their frequencies, and would be 11.1% without four-phonon scattering. Four-phonon collisions make 56% of the scattering of those that carry the heat.", "Half of the heat is carried by phonons below 33 cm⁻¹, and nine tenths below 94, in a spectrum that reaches 299 and whose widest gap runs from 224 to 274. Half is carried by free paths of over 0.90 nm, in modes that hold 1.5% of the heat capacity. Half is carried by phonons that are faster than 1.2 km/s, and half by those that live longer than 0.62 ps. These medians follow whichever modes still carry the heat, so more scattering can raise them.", "By frequency, in steps of 20 cm⁻¹ from zero, the shares of the heat are 31, 24, 11, 14, 11, 3, 0 and 1%, with 5% above 160. By branch, counted from the lowest at each wavevector, the first 6 carry 15, 13, 5, 5, 19 and 3%, and the other 18 together 40%.", "These are the 8 modes with the largest shares of the heat on this mesh of 1,210 wavevectors, each with its number of equivalent wavevectors, its frequency, speed and lifetime, and their joint share: branch 5 at q = (1/11, 0, 1/5), ×8, 27 cm⁻¹, 3.0 km/s, 1.9 ps, 4.5%; branch 5 at q = (1/11, 1/11, 0), ×4, 25 cm⁻¹, 3.3 km/s, 3.2 ps, 4.1%; branch 1 at q = (1/11, 0, 0), ×4, 6 cm⁻¹, 1.2 km/s, 20 ps, 4.0%; branch 5 at q = (0, 0, 1/5), ×2, 19 cm⁻¹, 3.3 km/s, 4.5 ps, 4.0%; branch 2 at q = (1/11, 0, 0), ×4, 7 cm⁻¹, 1.4 km/s, 12 ps, 3.0%; branch 1 at q = (1/11, 0, 1/5), ×8, 7 cm⁻¹, 0.95 km/s, 9.1 ps, 2.1%; branch 2 at q = (1/11, 1/11, 1/5), ×8, 10 cm⁻¹, 1.1 km/s, 6.5 ps, 1.9%; branch 1 at q = (1/11, 1/11, 0), ×4, 7 cm⁻¹, 0.94 km/s, 15 ps, 1.6%. The modes nearest Γ also stand for the longer waves that the mesh misses, so their shares, and those of the lowest frequencies, depend on the mesh. The four-phonon rates are sampled at random, so the lifetime and share of a mode that is scattered mostly that way can be far off.", "It would be 51% higher without four-phonon scattering, the same with one isotope of each element, and the same by relaxation times, which treat every collision as resisting the flow. Tunnelling between modes gives 75% of it, or 0.24 W/(m K), which is left out of the shares of the heat above. Our own correction for the longest sound waves, which phono3py's mesh samples poorly, gives 3% of the conductivity. In grains of 100 nm, whose walls scatter every phonon, it is 0.32 W/(m K), or 100% as much. That includes 0.24 W/(m K) of tunnelling, which was calculated again with the walls' scattering added to the modes' widths. Of the heat in those grains, tunnelling aside, half is carried below 34 cm⁻¹ and nine tenths below 96, and the lowest three branches carry 32%. Tunnelling isn't calculated again for the mean values without four-phonon scattering and with one isotope of each element, but is held at 0.24 W/(m K).", "By the fitted force constants, the lowest optical mode at Γ is 19 cm⁻¹, moving the atoms mostly perpendicular to c, with 64% of its kinetic energy on Ag (32% on Ag1 and 32% on Ag2) and 31% on Se; and the lowest mode of the waves that double the cell, at q = (1/2, 1/2, 0), is 15 cm⁻¹, with 64% of its kinetic energy on Ag (34% on Ag1 and 29% on Ag2) and 32% on Se. Under 40 cm⁻¹ the fit can be off by tens of cm⁻¹, and can hide a weak instability. A mode can be low because its atoms are heavy, so these shares needn't show which atom is held most loosely.", "At 600 K its phonons are strongly damped. Heat then also shifts their frequencies, which is left out, and can change the value by a third or more.", "A separate calculation of its harmonic spectrum, by frozen waves, found no imaginary mode at its own wavevectors."]}, "run_times": {"this_property": ["Drawing of randomly displaced supercells: 1 s on 4 vCPUs (AMD EPYC).", "r²SCAN+rVV10 single point, 162 runs: from 5 s (24 atoms, 12 k-points) to 42 s (40 atoms, 16 k-points) on 16 vCPUs, summing to 43 min.", "r²SCAN+rVV10 single point, 20 runs (24 atoms, 9 k-points): 19 to 23 s each on 4 vCPUs (Intel Xeon), summing to 6.8 min.", "r²SCAN DFPT permittivity and Born charges with their ground state (8 atoms, 75 k-points, further k-points of its own for the field's response): 35 s on 16 vCPUs (Intel Xeon).", "phono3py and FourPhonon, phonon Boltzmann transport with three-phonon scattering and randomly sampled four-phonon processes, after a fit of force constants to given forces (8 atoms, 1,210 three-phonon q-points): 2.5 min on 16 vCPUs (AMD EPYC).", "Together these used 13 vCPU-hours."]}}